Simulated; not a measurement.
{"formula": "KMgF3", "space_group": "Pm-3m", "property": "the elastic constants, and the bulk, shear and Young's moduli", "method": {"name": "small strains, starting from the crystal as relaxed in PBE+D3", "program": "our DFT code", "run_in": "PBE+D3", "as_run": ["Our DFT code strained the relaxed crystal, in PBE+D3."], "in_general": "The cell is strained slightly along each independent direction, its atoms are relaxed, and the elastic constants are read from the stresses, in the ground state's own method and magnetic order. The moduli are Hill's means for a dense polycrystal at 0 K. They say how a perfect crystal gives at first, and nothing of when it yields or breaks. Our DFT code, VASP or ABINIT gives the forces and stresses, and our own scripts fit the constants to them. Outside our DFT code they also relax the atoms, and they correct VASP's stress for its cutoff."}, "notes": ["Our DFT code strained the relaxed crystal, in PBE+D3."], "values": {"bulk_modulus_in_GPa": 71, "shear_modulus_in_GPa": 46, "Young's_modulus_in_GPa": 114}, "structure": {"cell": {"a": 4.017}, "sites": [["K", "1a", 0, 0, 0], ["Mg", "1b", 0.5, 0.5, 0.5], ["F", "3c", 0, 0.5, 0.5]], "relaxed_in": "PBE+D3", "starting_structure": "a measured one from the Crystallography Open Database"}, "notes_on_the_results": {"notes": ["Elastic constants in GPa (atoms relaxed under strains of about 1%): C₁₁ = 133, C₁₂ = 39.4, C₄₄ = 45.7.", "A polycrystal, by Hill's mean: bulk modulus 70.5 GPa, shear modulus 46.1 GPa, Young's modulus 114 GPa, Poisson's ratio 0.23."]}, "run_times": {"this_calculation": ["Our DFT code, PBE+D3 relaxation in a fixed cell for the elastic constants, 2 runs (5 atoms, 7×7×7 k-mesh, 1 step): 2 s each on 4 vCPUs (Intel Xeon)."]}}